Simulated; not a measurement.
{"conductor": "Ta (bcc)", "boundary": "Σ13 (510)[001] symmetric tilt boundary", "disorientation_deg": 22.6, "series": ["The resistance of grain boundaries in Ta (bcc): symmetric tilt about [001]", "The resistance of the Σ13 (510)[001] symmetric tilt boundary in cubic conductors"], "method": "Landauer transmission at zero bias between two semi-infinite perfect crystals, from plane-wave PAW DFT in our DFT code, in r²SCAN, PBEsol, LAK (the meta-GGA of Lebeda, Aschebrock and Kümmel) and PBEsol+SOC (with spin–orbit coupling), all on one structure. The junction's potential comes from a slab of 75 atoms, with about 15 Å or more of each crystal, k-points that span 38 Å or more, a Gaussian smearing of 0.1 eV and no search for lower electronic states. Each crystal's potential comes from a bulk run of its own. The plane waves fade out smoothly around 330 eV in r²SCAN, 300 eV in PBEsol, 570 eV in LAK and 300 eV in PBEsol+SOC. The conductance per area, G, is averaged over the electrons' energies at 300 K, with the atoms at rest, and is summed over 413 inequivalent k-points in r²SCAN, which the program refined. With G₁ and G₂ the perfect crystals' ballistic conductances, the specific resistance is 1/G − (1/G₁ + 1/G₂)/2, a formula that takes the arriving electrons' directions to be randomised. 1 fΩ m² is 10⁻¹⁵ Ω m². In r²SCAN, PBEsol, LAK and PBEsol+SOC we left out the program's second self-consistent run, at 300 K and on refined k-points.", "structure_found_by": "The clean boundary is flat, ordered and at 0 K. 2,066 trials on interatomic potentials, ranked by the learned potential PET-MAD, proposed its forms. r²SCAN relaxed the best in a periodic bicrystal, whose boundaries are about 12 Å apart, and this is the lowest that ended soundly, or the simplest that ties with it. It was then set between two perfect crystals at r²SCAN's lattice, which were held at the offset of that bicrystal's grains, and r²SCAN relaxed the 19 Å between them again, in a slab with about 7 Å or more of each.", "tests": "On 15 ordered grain boundaries in 11 conductors, 25 Å of each crystal in the slab changed the resistance by at most 0.5%. Relaxing a region about 10 Å thicker around each of those boundaries changed its resistance by at most 2%. As a second code, SIESTA with TBtrans repeated 200 of our smaller ordered boundaries in PBEsol, on the same structures and by the same formula. Of those, 95 had a guest, and 183 were drawn at random. It gave no result on 2 more. Our DFT code's whole resistance differed from SIESTA's by a median 1.3%, and by at most 20%.", "lab_check": "This method missed its lab check. As a share of what measured polycrystals show for each boundary crossed, which is itself uncertain by up to twofold, the median resistance of clean coincidence boundaries was about 90% in Al, 20% in Cu and 20% in Ni. Against less certain measurements it was about 50% in Au and 80% in Mo. Aluminium's coherent twin resisted 9 times as much as in its one measurement, in each of two programs. Earlier studies by this method missed too, as real boundaries in bulk metals resisted more than the calculated ones.", "results": {"r²SCAN": {"specific_resistance_fOhm_m2": 0.514, "conductance_per_fOhm_m2": 0.9269, "perfect_crystal's_ballistic_conductance_per_fOhm_m2": 1.77, "percent_of_channels_reflected": 47.6, "program's_estimate_of_the_k_sum's_error_in_the_conductance_percent": 0.7}, "PBEsol": {"specific_resistance_fOhm_m2": 0.483, "conductance_per_fOhm_m2": 0.9672, "perfect_crystal's_ballistic_conductance_per_fOhm_m2": 1.81, "percent_of_channels_reflected": 46.7, "program's_estimate_of_the_k_sum's_error_in_the_conductance_percent": 0.7}, "LAK": {"specific_resistance_fOhm_m2": 0.573, "conductance_per_fOhm_m2": 0.8584, "perfect_crystal's_ballistic_conductance_per_fOhm_m2": 1.69, "percent_of_channels_reflected": 49.2, "program's_estimate_of_the_k_sum's_error_in_the_conductance_percent": 0.7}, "PBEsol+SOC": {"specific_resistance_fOhm_m2": 0.494, "conductance_per_fOhm_m2": 0.9547, "perfect_crystal's_ballistic_conductance_per_fOhm_m2": 1.81, "percent_of_channels_reflected": 47.1, "program's_estimate_of_the_k_sum's_error_in_the_conductance_percent": 0.8}}, "range_across_methods_as_percent_of_their_mean": 17.5, "resistivity_that_one_such_boundary_across_a_line_every_10_nm_would_add_uOhm_cm": {"r²SCAN": 5.14, "PBEsol": 4.83, "LAK": 5.73, "PBEsol+SOC": 4.94}, "copper_calculated_likewise": {"boundary": "Σ5 (210)[001] symmetric tilt boundary", "specific_resistance_fOhm_m2": {"r²SCAN": 0.142, "PBEsol": 0.14, "LAK": 0.146}, "this_boundary's_over_that": {"r²SCAN": 3.6, "PBEsol": 3.4, "LAK": 3.9}}, "the_boundary": {"about": "In r²SCAN, for the clean boundary in the periodic bicrystal. A bond joins atoms within 3.99 Å. An atom is disturbed if its neighbours lie, as a root mean square, over a tenth of the shortest bond from their places in either grain.", "lattice_constants_A": [3.305, 3.305, 3.305], "energy_J_m2": 1.391, "excess_volume_A3_per_A2": 0.18, "repeat's_area_A2": 27.8, "the_boundary's_plane_is": "no mirror or glide plane", "disturbed_atoms_per_nm2": 25.1, "net_bonds_missing_per_nm2": 10.8, "shortest_distances_A": {"bicrystal": {"Ta–Ta": 2.64}, "bulk": {"Ta–Ta": 2.86}}}, "its_electrons": {"method": "r²SCAN", "percent_reflected_at_0.15_eV_below_the_Fermi_level_at_it_and_0.15_eV_above": [49, 47, 48], "least_and_most_Bader_charge_e": {"between_the_crystals": {"Ta": [-0.33, 0.17]}, "in_the_lower_crystal": {"Ta": 0.0}}}, "structure": {"repeat_in_the_plane_A": [[3.3048, 0.0, 0.0], [1.6524, 8.4257, 0.0]], "lower_crystal": {"fills_the_heights_below_A": 2.897, "vectors_A": [[3.3048, 0.0, 0.0], [1.6524, 8.4257, 0.0], [0.0, -3.2406, 0.6481]], "atoms_A": [["Ta", 4.131, 4.333, 6.461]]}, "atoms_between_A": [["Ta", 0.826, 3.682, 3.221], ["Ta", 0.826, 0.45, 3.868], ["Ta", 2.479, 5.63, 4.511], ["Ta", 2.479, 2.39, 5.174], ["Ta", 4.131, 7.592, 5.811], ["Ta", 4.131, 4.327, 6.462], ["Ta", 0.826, 1.094, 7.128], ["Ta", 2.479, 6.331, 7.736], ["Ta", 2.479, 3.005, 8.413], ["Ta", 4.131, 8.261, 9.116], ["Ta", 4.131, 5.072, 9.578], ["Ta", 0.826, 1.635, 10.475], ["Ta", 2.479, 6.998, 11.067], ["Ta", 2.479, 3.664, 11.307], ["Ta", 4.131, 5.422, 12.724], ["Ta", 2.479, 0.321, 12.75], ["Ta", 2.479, 3.266, 13.916], ["Ta", 2.479, 6.86, 14.392], ["Ta", 0.826, 1.407, 15.079], ["Ta", 4.131, 4.765, 15.73], ["Ta", 4.131, 7.989, 16.375], ["Ta", 2.479, 2.804, 16.994], ["Ta", 2.479, 6.044, 17.647], ["Ta", 0.826, 0.86, 18.314], ["Ta", 0.826, 4.091, 18.942], ["Ta", 4.131, 7.337, 19.618], ["Ta", 2.479, 2.149, 20.256], ["Ta", 2.479, 5.385, 20.904], ["Ta", 0.826, 0.205, 21.553]], "upper_crystal": {"fills_the_heights_above_A": 21.873, "vectors_A": [[-3.3048, 0.0, 0.0], [-1.6524, -8.4257, 0.0], [0.0, 3.2406, 0.6481]], "atoms_A": [["Ta", 0.826, 4.092, 18.957]]}}, "run_times": ["r²SCAN relaxation between two leads, in our DFT code (51 atoms): 106 s on 16 vCPUs (AMD EPYC).", "r²SCAN transmission in our DFT code (75 atoms): 2,143 s on 16 vCPUs (AMD EPYC 9755).", "PBEsol transmission in our DFT code (75 atoms): 2,018 s on 16 vCPUs (AMD EPYC 9755).", "LAK transmission in our DFT code (75 atoms): 2,320 s on 16 vCPUs (AMD EPYC 9755).", "PBEsol+SOC transmission in our DFT code (75 atoms): 262 s on one H100."]}